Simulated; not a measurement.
{"formula": "C12H12Fe2O8S2", "space_group": "P-1", "property": "Mössbauer parameters", "of": {"nucleus": "57Fe"}, "method": {"name": "r²SCAN+rVV10", "program": "dft", "known_error": "In our tests its isomer shifts missed 37 measured ones by 0.07 mm/s on average, and its splittings were typically a quarter off, but far more in FeSi, FeP and FeSe and where d orbitals are nearly degenerate."}, "notes": ["The parameters are for atoms at rest. Velocities are for the γ ray of 14.41 keV. The splitting has the sign of eQVzz, for the excited level's tabulated quadrupole moment Q of +160 mb (Stone, IAEA, INDC(NDS)-0833, 2021). A site's number counts its element's sites in the structure's order.", "The isomer shift is against α-iron, at room temperature, from the density at the nucleus by a straight line that is fitted to the measured shifts of 37 sites.", "The remaining notes are on the crystal's structure and ground state.", "In a crystal of molecules, the gap in r²SCAN+rVV10 was typically 35 to 45% narrower than by G₀W₀ in our tests."], "structure": {"cell": {"a": 8.101, "b": 9.331, "c": 11.064, "alpha": 89.94, "beta": 80.86, "gamma": 87.42}, "sites": [["Fe", "2i", 0.0601, 0.3325, 0.2611], ["Fe", "2i", 0.192, 0.1805, 0.0825], ["H", "2i", 0.0478, 0.8898, 0.2669], ["H", "2i", 0.0526, 0.0153, 0.3864], ["H", "2i", 0.1802, 0.1403, 0.5515], ["H", "2i", 0.2671, 0.9684, 0.5807], ["H", "2i", 0.3919, 0.414, 0.4168], ["H", "2i", 0.3999, 0.3528, 0.6223], ["H", "2i", 0.3853, 0.7069, 0.4029], ["H", "2i", 0.3879, 0.622, 0.6125], ["H", "2i", 0.4196, 0.8096, 0.7638], ["H", "2i", 0.4945, 0.3583, 0.1965], ["H", "2i", 0.4941, 0.1594, 0.7661], ["H", "2i", 0.5078, 0.0384, 0.6403], ["C", "2i", 0.0197, 0.6585, 0.5819], ["C", "2i", 0.0197, 0.0197, 0.6823], ["C", "2i", 0.0615, 0.231, 0.9745], ["C", "2i", 0.1013, 0.5763, 0.8018], ["C", "2i", 0.1853, 0.4833, 0.2437], ["C", "2i", 0.1922, 0.0615, 0.6237], ["C", "2i", 0.2785, 0.0143, 0.0217], ["C", "2i", 0.3522, 0.2882, 0.0115], ["C", "2i", 0.446, 0.1378, 0.6814], ["C", "2i", 0.4803, 0.272, 0.2631], ["C", "2i", 0.4869, 0.2604, 0.5942], ["C", "2i", 0.4901, 0.3296, 0.3894], ["O", "2i", 0.0262, 0.7332, 0.0926], ["O", "2i", 0.0737, 0.6562, 0.4792], ["O", "2i", 0.207, 0.5178, 0.8427], ["O", "2i", 0.2697, 0.5792, 0.2318], ["O", "2i", 0.2717, 0.1205, 0.7164], ["O", "2i", 0.3391, 0.9074, 0.9824], ["O", "2i", 0.457, 0.3576, 0.9657], ["O", "2i", 0.4728, 0.2157, 0.4736], ["S", "2i", 0.0444, 0.8754, 0.7918], ["S", "2i", 0.2851, 0.1815, 0.2633]], "relaxed_in": "r²SCAN+rVV10", "starting_structure": "a measured one from the Crystallography Open Database"}, "values": {"sites": {"Fe1": {"isomer_shift_mm_per_s": -0.21, "quadrupole_splitting_mm_per_s": -0.81, "Vzz_1e21_V_per_m2": -4.86, "asymmetry": 0.21, "Vzz_axis": "towards a neighbouring C"}, "Fe2": {"isomer_shift_mm_per_s": -0.21, "quadrupole_splitting_mm_per_s": -0.76, "Vzz_1e21_V_per_m2": -4.52, "asymmetry": 0.29, "Vzz_axis": "at 14° to its shortest bond (to C)"}}, "mean_isomer_shift_mm_per_s": -0.21}, "ground_state": {"method": "r²SCAN+rVV10", "program": "dft", "energy_above_hull_meV_per_atom": 284, "magnetic_order": "none"}, "notes_on_the_results": {"notes": ["By Löwdin's projections, Fe1's d orbitals hold 6.91 electrons, and dxy + dx²−y² − (dxz + dyz)/2 − dz² is −0.15, with z along the axis of Vzz; Fe2's d orbitals hold 6.91 electrons, and dxy + dx²−y² − (dxz + dyz)/2 − dz² is −0.15, with z along the axis of Vzz. These counts move charge from anions to cations, so they compare only between sites with like neighbours, and to about 0.03 electron. A positive imbalance makes Vzz more positive, but uneven p orbitals, which aren't counted, often outweigh it.", "The remaining notes are on the crystal's structure and ground state.", "Its volume ends 7% smaller than in the measured structure from which it began. The calculation leaves out thermal and zero-point expansion."]}, "run_times": {"this_property": ["r²SCAN+rVV10 single point with electric field gradients (72 atoms, 48 k-points): 29 s on 16 vCPUs (AMD EPYC).", "r²SCAN+rVV10 single point (72 atoms, 48 k-points): 86 s on 16 vCPUs (Intel Xeon).", "Together these used 31 vCPU-minutes."]}}